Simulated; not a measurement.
{"formula": "K2MnP2O7", "space_group": "P2_1/c", "property": "orbital make-up of the electronic states", "method": {"name": "r²SCAN+U (U = 1.7 eV on Mn), with Löwdin's projections of the states", "program": "our DFT code", "known_error": "In our tests on eleven compounds of Cr to Ni, VASP's U, which acts on other orbitals than our DFT code's, gave the d states 1 to 9 points more of the valence edge, in one made the lowest empty state another band's, and moved the d states' centre up by up to 0.4 eV and the anion's p down by up to 0.6 in the five where those were compared, while another choice of orbitals often changes a share by 10 to 60% of itself."}, "notes": ["Our DFT code projects the states on free atoms' orbitals, made orthogonal by Löwdin's method, and our own script averages over energy, so counts and shares are approximate.", "A shell's centre is the mean energy of the middle 80% of its filled states, over all its element's atoms, and its marks are the means around their 10% and 90% points. Its count includes its share of the bonds, so a formally empty shell has one too.", "What a shell has below the lowest energy that is counted, as in the 2s bands of N, O and F, is left out, so its count can be short.", "Energies are from the valence-band top, and states are counted down to −12 eV, or −17 for K 3p. A shell may have gaps between its marks, so its centre is a mean and needn't be a level. Weight in a distant band can pull a mark far out, and the centre too.", "The U lowers the filled states of the shell that it acts on and raises the empty ones, so these figures depend on its size.", "The shares of the highest filled and the lowest empty state are means over any states that are degenerate with them. Those within 0.3 eV can differ, since a flatter band nearby can outweigh that state.", "The remaining notes are on the crystal's structure and ground state.", "In our tests on oxides of divalent Mn or Ni, the gap in r²SCAN with a U was mostly too narrow, by up to 1.8 eV.", "r²SCAN+U can choose the wrong magnetic order, or give one to a crystal that really has none."], "caution": "Some of these results are doubtful; see the notes after them.", "structure": {"cell": {"a": 9.573, "b": 5.532, "c": 13.832, "beta": 117.54}, "sites": [["K", "4e", 0.0063, 0.2318, 0.1352], ["K", "4e", 0.4643, 0.2249, 0.322], ["Mn", "4e", 0.2683, 0.2409, 0.5196], ["P", "4e", 0.1687, 0.7405, 0.1388], ["P", "4e", 0.3277, 0.7224, 0.3799], ["O", "4e", 0.0086, 0.2299, 0.4314], ["O", "4e", 0.1854, 0.7004, 0.7598], ["O", "4e", 0.2455, 0.5449, 0.614], ["O", "4e", 0.2508, 0.5011, 0.146], ["O", "4e", 0.283, 0.0311, 0.8984], ["O", "4e", 0.3127, 0.5898, 0.9539], ["O", "4e", 0.4789, 0.7322, 0.3699]], "relaxed_in": "r²SCAN+U (U = 1.7 eV on Mn)", "starting_structure": "a calculated one from the Materials Project"}, "values": {"filled_shells": {"K 3p": {"electrons_per_atom": 6.0, "centre_eV": -12.14, "lower_mark_eV": -12.4, "upper_mark_eV": -11.8}, "Mn 3d": {"electrons_per_atom": 5.1, "centre_eV": -1.61, "lower_mark_eV": -4.5, "upper_mark_eV": -0.1}, "P 3p": {"electrons_per_atom": 1.1, "centre_eV": -5.78, "lower_mark_eV": -9.0, "upper_mark_eV": -3.0}, "O 2p": {"electrons_per_atom": 5.1, "centre_eV": -3.52, "lower_mark_eV": -7.0, "upper_mark_eV": -1.3}}, "shares_within_0.3_eV_of_the_valence_band_top_percent": {"Mn 3d": 62, "O 2p": 31, "P 3p": 1, "the rest": 6}, "shares_within_0.3_eV_of_the_conduction_band_bottom_percent": {"O 2p": 3, "Mn 3d": 2, "P 3p": 1, "the rest": 94}, "shares_of_the_highest_filled_state_percent": {"Mn 3d": 60, "O 2p": 34, "P 3p": 1, "the rest": 5}, "shares_of_the_lowest_empty_state_percent": {"Mn 3d": 1, "O 2p": 1, "the rest": 97}}, "ground_state": {"method": "r²SCAN+U", "program": "our DFT code", "energy_above_hull_meV_per_atom": 0, "magnetic_order": "antiferromagnetic"}, "notes_on_the_results": {"notes": ["The highest energy at which K 3p holds most of the states is −11.74 eV, and the next band begins 1.30 eV above that.", "The rest of the states lies in shells that aren't named, such as most elements' outer s, or in no orbital, as between the atoms. At the conduction-band bottom it is so large that the named shells are a poor description. Most metals' empty p shells aren't projected on, so their neighbours' counts and shares take in part of that weight."]}, "run_times": {"this_property": ["Our DFT code, r²SCAN+U single point with density of states (48 atoms, 45 k-points, 300-point k-mesh for the density of states, spin-polarised): 9.5 min on 16 vCPUs (AMD EPYC)."]}}